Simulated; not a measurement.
{"formula": "Ta6C3N", "space_group": "R3", "property": "surface energy and work function", "of": {"face": "(1 0 -1 0)", "terminations": ["Ta2C (out of Ta6C3N), with Ta6C3N at 1.55 Å beneath it as cut", "Ta4C2N (out of Ta6C3N), with Ta6C3N at 1.55 Å beneath it as cut"]}, "method": {"name": "r²SCAN on a slab", "program": "dft", "known_error": "In our r²SCAN tests, work functions were 0.2 eV too low on average and up to 0.7 (37 faces of 16 crystals), and five elements' mean surface energies within 21% of measurement; compounds' are untested."}, "notes": ["The surface stress is rough: in our test on one face of a metal, it went from 0.8 to 1.9 N/m with the mesh and the thickness.", "The cut shares one plane's atoms unevenly between the two sides, and a face that ends in a whole plane can have very different values.", "The slab's two sides differ, so its energy and stress are their means, and any pair of numbers is in the order of the terminations.", "The slab is bare and stoichiometric. A learned potential (PET-OMat) chose its cut and starting positions, from which r²SCAN relaxed it, with its middle held. A reconstruction may have been missed, and no other thickness was tried.", "The values leave out spin–orbit coupling."], "values": {"mean_surface_energy_J_per_m2": 3.39, "work_function_eV": [3.67, 3.88], "mean_tensile_surface_stress_averaged_over_directions_N_per_m": 0.5, "outer_atoms_move_out_from_slab_middle_A": [{"C": 0.01, "Ta": -0.14}, {"Ta": {"least": -0.21, "greatest": -0.1}, "C": 0.0, "N": -0.2}]}, "structure": {"cell": {"a": 5.401, "c": 15.026}, "sites": [["Ta", "9b", 0, 0.3268, 0], ["Ta", "9b", 0.0081, 0.6688, 0.1668], ["C", "3a", 0, 0, 0.0898], ["C", "3a", 0, 0, 0.4104], ["C", "3a", 0, 0, 0.9098], ["N", "3a", 0, 0, 0.5913]], "relaxed_in": "r²SCAN", "starting_structure": "a calculated one from the Alexandria database", "slab": {"atoms": 70, "thickness_A": 10.9, "surface_cell": {"a": 5.4, "b": 15.03, "gamma": 90.0}}}, "ground_state": {"method": "r²SCAN", "program": "dft", "energy_above_hull_meV_per_atom": 74, "magnetic_order": "none"}, "notes_on_the_results": {"notes": ["The cut breaks 46.8 Ta–Ta (3.05 to 3.17 Å), 12.3 Ta–C (2.15 to 2.23 Å) and 7.4 Ta–N (2.14 to 2.23 Å) bonds per nm², for the two new faces together.", "Another cut of this face gives 3.46 J/m², as the mean of its two sides."]}, "run_times": {"this_property": ["The learned potential PET-OMat, first guess at the structure, which DFT may not use (10 atoms): 8 s on 4 vCPUs (AMD EPYC).", "The learned potential PET-OMat, screening and relaxations of candidate slabs, 3 runs (at most 112 atoms): from 44 s (1 face) to 6.2 min (14 faces) on 16 vCPUs (AMD EPYC), summing to 8.2 min.", "r²SCAN relaxation in a fixed cell, 5 runs (cell with vacuum): from 17 s (30 atoms, 49 k-points, 5 steps) to 6.2 min (70 atoms, 21 k-points, 7 steps) on 16 vCPUs, summing to 13 min.", "r²SCAN single point, 9 runs: from 21 s (30 atoms, 100 k-points, cell with vacuum) to 2.1 min (60 atoms, 60 k-points, cell with vacuum) on 16 vCPUs, summing to 12 min.", "Together these used 9.0 vCPU-hours.", "These runs were for 5 cuts of its faces together."]}}